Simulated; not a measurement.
{"formula": "SrSi7P10", "space_group": "P1", "property": "surface energy and band edges", "of": {"face": "(-2 1 1)", "terminations": ["7 Si, with P at 0.47 Å beneath it as cut", "SrP9, with P at 0.23 Å beneath it as cut"]}, "method": {"name": "r²SCAN on a slab", "program": "dft"}, "notes": ["The cut breaks 5.6 Si–P (2.24 to 2.27 Å) and 4.8 Sr–P (3.36 to 3.77 Å) bonds per nm², for the two new faces together.", "The slab's two sides differ, so its energy and stress are their means, and any pair of numbers is in the order of the terminations.", "The slab is bare and stoichiometric. A learned potential (PET-OMat) chose its cut."], "caution": "Some of these results are doubtful; see the notes after them.", "values": {"mean_surface_energy_J_per_m2": null, "ionisation_energy_eV": null, "electron_affinity_eV": null}, "structure": {"cell": {"a": 6.185, "b": 8.095, "c": 8.193, "alpha": 106.77, "beta": 99.14, "gamma": 105.19}, "sites": [["Sr", "1a", -0.0001, 0.0031, 0.0009], ["Si", "1a", 0.0431, 0.8233, 0.4481], ["Si", "1a", 0.2342, 0.5837, 0.0865], ["Si", "1a", 0.4197, 0.2963, 0.7406], ["Si", "1a", 0.4875, 0.6384, 0.5226], ["Si", "1a", 0.5702, 0.0096, 0.363], ["Si", "1a", 0.6662, 0.3803, 0.1713], ["Si", "1a", 0.9501, 0.4617, 0.6196], ["P", "1a", 0.1027, 0.3513, 0.8182], ["P", "1a", 0.2136, 0.7252, 0.6468], ["P", "1a", 0.28, 0.092, 0.4569], ["P", "1a", 0.3508, 0.4269, 0.2509], ["P", "1a", 0.443, 0.8462, 0.081], ["P", "1a", 0.5452, 0.1608, 0.9139], ["P", "1a", 0.6722, 0.5546, 0.7285], ["P", "1a", 0.7579, 0.9046, 0.5586], ["P", "1a", 0.8392, 0.2518, 0.3473], ["P", "1a", 0.9161, 0.6389, 0.1644]], "relaxed_in": "r²SCAN", "starting_structure": "a calculated one from the Open Quantum Materials Database", "slab": {"atoms": 108, "thickness_A": 17.7, "surface_cell": {"a": 9.5, "b": 13.07, "gamma": 86.9}}}, "ground_state": {"method": "r²SCAN", "program": "dft", "energy_above_hull_meV_per_atom": 0, "magnetic_order": "none"}, "notes_on_the_results": {"notes": ["As cut, the slab has an electric field inside, from a polar cut or from charge that passes between its sides, and it wasn't relaxed. Another termination of this face needn't have one. Such a field tilts a slab's levels, and makes its energy depend on its thickness. So its figures are unreliable, and none is given as a value.", "The remaining notes are on the crystal's structure and ground state.", "At its size, the gap in r²SCAN is typically 20 to 40% too narrow, by our tests, and can be under half the real one."], "on_the_method": {"known_error": "None applies, since it gives no value."}}, "run_times": {"this_property": ["The learned potential PET-OMat, first guess at the structure, which DFT may not use (18 atoms): 8 s on 4 vCPUs (Intel Xeon).", "The learned potential PET-OMat, screening and relaxations of candidate slabs, 5 runs (at most 128 atoms): from 73 s (1 face) to 13 min (20 faces) on 16 vCPUs, summing to 19 min.", "r²SCAN single point, 32 runs: from 9 s (18 atoms, 54 k-points) to 6.2 min (108 atoms, 27 k-points, cell with vacuum) on 16 vCPUs (AMD EPYC), summing to 66 min.", "r²SCAN single point (18 atoms, 36 k-points): 25 s on 4 vCPUs (AMD EPYC).", "r²SCAN relaxation in a fixed cell, 3 runs (cell with vacuum): from 47 s (72 atoms, 4 k-points, 9 steps) to 3.9 min (108 atoms, 15 k-points, 8 steps) on 16 vCPUs (AMD EPYC), summing to 6.8 min.", "HSE06 single point with band energies (18 atoms, 45 k-points, bands at 5 k-points): 31 s on 32 vCPUs (AMD EPYC).", "r²SCAN single point with band energies (18 atoms, 45 k-points, bands at 1 k-point): 8 s on 16 vCPUs (AMD EPYC).", "r²SCAN single point with band energies (18 atoms, 36 k-points, bands at 1 k-point): 25 s on 4 vCPUs (AMD EPYC).", "HSE06 single point (72 atoms, 6 k-points, cell with vacuum): 47 min on 16 vCPUs (AMD EPYC).", "Together these used 37 vCPU-hours.", "These runs were for 8 cuts of its faces together."]}}